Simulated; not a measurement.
{"formula": "SrLa5Zn4", "space_group": "P4/mmm", "property": "electric field gradients and quadrupole couplings", "method": {"name": "r²SCAN", "program": "dft", "known_error": "In our tests on 74 crystals, none a known magnet or with a U, 83 quadrupole couplings lay typically 10% from the measured ones, but small ones can be far off, and in four salts with nearly degenerate d orbitals Fe's Mössbauer splittings were mostly 1.6 to 3 times too large."}, "notes": ["The gradients are for atoms at rest. Vzz is the tensor's principal value of largest size. A coupling is the size of eQVzz/h, for the isotope's tabulated quadrupole moment Q (Stone, IAEA, INDC(NDS)-0833, 2021). A site's number counts its element's sites in the structure's order.", "The gradients are those of the magnetic state, whose order, uneven filling of the orbitals or slight distortion can give a site a gradient or an asymmetry that the structure's symmetry forbids. Where it makes a site's atoms differ, the largest is given. An NQR line leaves out the hyperfine field of that order, which would split it.", "The remaining notes are on the crystal's structure and ground state.", "r²SCAN can give a metal moments that are too large, or that the real one lacks, and can choose the wrong order."], "caution": "Some of these results are doubtful; see the notes after them.", "structure": {"cell": {"a": 3.807, "c": 21.016}, "sites": [["Sr", "1a", 0, 0, 0], ["La", "1d", 0.5, 0.5, 0.5], ["La", "2h", 0.5, 0.5, 0.156], ["La", "2h", 0.5, 0.5, 0.3238], ["Zn", "2g", 0, 0, 0.2367], ["Zn", "2g", 0, 0, 0.4112]], "relaxed_in": "r²SCAN", "starting_structure": "a calculated one from the Alexandria database"}, "values": {"sites": {"Sr": {"Vzz_1e21_V_per_m2": -2.12, "asymmetry": 0.0, "isotope": "87Sr", "quadrupole_coupling_size_MHz": 15.6, "highest_NQR_line_MHz": 2.6}, "La1": {"Vzz_1e21_V_per_m2": 3.05, "asymmetry": 0.0, "Vzz_axis": "along c", "isotope": "139La", "quadrupole_coupling_size_MHz": 15.2, "highest_NQR_line_MHz": 3.25}, "La2": {"Vzz_1e21_V_per_m2": 1.25, "asymmetry": 0.0, "Vzz_axis": "along c (towards a neighbouring La)", "isotope": "139La", "quadrupole_coupling_size_MHz": 6.2, "highest_NQR_line_MHz": 1.33}, "La3": {"Vzz_1e21_V_per_m2": 6.78, "asymmetry": 0.0, "Vzz_axis": "along c (towards a neighbouring La)", "isotope": "139La", "quadrupole_coupling_size_MHz": 33.8, "highest_NQR_line_MHz": 7.23}, "Zn1": {"Vzz_1e21_V_per_m2": 0.65, "asymmetry": 0.0, "isotope": "67Zn", "quadrupole_coupling_size_MHz": 1.91, "highest_NQR_line_MHz": 0.574}, "Zn2": {"Vzz_1e21_V_per_m2": 0.36, "asymmetry": 0.0, "isotope": "67Zn", "quadrupole_coupling_size_MHz": 1.05, "highest_NQR_line_MHz": 0.316}}}, "ground_state": {"method": "r²SCAN", "program": "dft", "energy_above_hull_meV_per_atom": 30, "magnetic_order": "ferrimagnetic"}, "notes_on_the_results": {"notes": ["At Sr, Zn1 and Zn2, a coarser mesh of k-points may change the gradient by up to a quarter, or by 0.04 × 10²¹ V/m² where it is small."]}, "run_times": {"this_property": ["r²SCAN single point with electric field gradients, 4 runs (10 atoms, spin-polarised): from 7.5 min (576 k-points) to 27 min (1,350 k-points) on 16 vCPUs (AMD EPYC), summing to 68 min."]}}